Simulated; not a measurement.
{"formula": "CaScRuO6", "space_group": "P-31c", "property": "relaxed structure and formation energy", "method": {"name": "r²SCAN", "program": "dft", "known_error": "On oxides and halides in our tests, it missed measured formation enthalpies by 0.07 eV per atom and volumes by 1% on average. Its competing phases and elements may have used any of our builds. Put on one zero, their energies agreed within 0.13 meV per atom in nine of ten, but about one magnetic run in fifty ended in another state."}, "notes": ["A learned potential took the relaxation's first steps, and DFT finished it. No distortion of lower symmetry was looked for, except any that an order of spins or orbitals brings, so the crystal may be unstable against one.", "The hull is built from a list of measured and predicted phases of these elements, in the same method. Most of those were relaxed by a learned potential and then loosely by DFT, which in a few left the potential's cell as it was.", "In our tests the cohesive energies of 22 transition metals missed by 0.4 eV per atom on average, and a compound carries its elements' errors in proportion.", "The formation energy is relative to fcc Ca, hcp Sc (ferromagnetic in r²SCAN, unlike the real metal; the moments lower that metal by about 40 meV per Sc atom), hcp Ru and O₂ molecules.", "Our list of phases has no other structure of this formula, so none was compared.", "Without a U, r²SCAN can turn an insulating oxide or halide with moments into a metal.", "The calculation leaves out spin–orbit coupling, which is strong on Ru, and can change or remove the moments, and with them the order and any gap.", "r²SCAN can give a metal moments that are too large, or that the real one lacks, and can choose the wrong order."], "caution": "Some of these results are doubtful; see the notes after them.", "structure": {"cell": {"a": 5.239, "c": 9.797}, "sites": [["Ca", "2b", 0, 0, 0], ["Sc", "2c", "1/3", "2/3", 0.25], ["Ru", "2d", "2/3", "1/3", 0.25], ["O", "12i", 0.0291, 0.3781, 0.642]], "relaxed_in": "r²SCAN", "before_relaxation": {"source": "a calculated one from the Alexandria database", "space_group": "P-31c", "cell": {"a": 5.292, "c": 9.966}, "sites": [["Ca", "2b", 0, 0, 0], ["Sc", "2c", "1/3", "2/3", 0.25], ["Ru", "2d", "2/3", "1/3", 0.25], ["O", "12i", 0.0269, 0.3758, 0.6422]]}}, "values": {"formation_energy_eV_per_atom": -2.145, "energy_above_hull_meV_per_atom": 150, "cohesive_energy_eV_per_atom": 5.42, "band_gap_eV": 0.0, "states_at_fermi_level_per_eV_per_atom": 0.27, "unenhanced_sommerfeld_coefficient_mJ_per_K2_per_mol_of_atoms": 0.64, "density_g_per_cm3": 4.02, "volume_Å3_per_atom": 12.94, "magnetic_order": "ferromagnetic", "kind_of_order_is_decided_in_this_method": true, "net_moment_μB_per_formula_unit": 1.0, "dimensions_of_bonding": 3, "is_polar": false, "nearest_neighbours_Å": {"Ru–O": 1.88, "Sc–O": 2.08, "Ca–O": 2.36}, "neighbours": {"Ca": "6 O at 2.36 Å [CaO₆ octahedron]", "Sc": "6 O at 2.08 Å [ScO₆ octahedron, angles 76 to 96°]", "Ru": "6 O at 1.88 Å [RuO₆ octahedron, angles 86 to 92°]", "O": "1 Ru at 1.88 Å, 1 Sc at 2.08 Å (Ru–O–Sc 99°) and 1 Ca at 2.36 Å"}, "shortest_distances_of_other_pairs_Å": {"Sc–Ru": 3.02, "Ca–Sc": 3.89, "Ca–Ru": 3.89}, "lowest_mixture_of_other_formulas": [{"formula": "Ca2ScRuO6", "space_group": "P2_1/c", "share_of_atoms": 0.37, "formation_energy_eV_per_atom": -2.769, "structure_is_from": "Alexandria"}, {"formula": "CaRu2O6", "space_group": "Pnma", "share_of_atoms": 0.333, "formation_energy_eV_per_atom": -1.658, "structure_is_by_analogy": true}, {"formula": "Sc2O3", "space_group": "Ia-3", "share_of_atoms": 0.185, "formation_energy_eV_per_atom": -3.857, "structure_is_from": "the Materials Project"}, {"formula": "O2", "space_group": "C2/m", "share_of_atoms": 0.111, "formation_energy_eV_per_atom": -0.028, "structure_is_from": "the Materials Project"}], "energy_above_that_mixture_meV_per_atom": 150}, "notes_on_the_results": {"notes": ["The states at the Fermi level are averaged over about 0.1 eV. Its bands overlap so little that this average may be what gives it most of them, so they and the Sommerfeld coefficient are only rough.", "Through its 6 O, Ca shares corners with 6 Sc and 6 Ru. Through its 6 O, Sc shares edges with 3 Ru, and corners with 6 Ca. Through its 6 O, Ru shares edges with 3 Sc, and corners with 6 Ca.", "The Ru ions lie on a symmetry axis and, by a rough count from the net moment, may have their d level partly filled. Uniform strains that split it led to no clearly lower state, but no run started from a Jahn–Teller distortion that alternates from ion to ion. So r²SCAN could have missed a gap that needs such a distortion, or an order of the orbitals or charges.", "It has no gap, as the valence and conduction bands overlap, by at least 0.08 eV."]}, "run_times": {"relaxation_and_ground_state": ["The learned potential PET-MAD, first guess at the structure, which DFT may not use (18 atoms): 15 s on 4 vCPUs (AMD EPYC).", "r²SCAN single point, 5 runs (18 atoms): from 12 s (48 k-points, spin-polarised) to 27 s (150 k-points, spin-polarised, light settings) on 4 vCPUs (AMD EPYC), summing to 82 s.", "r²SCAN single point, 11 runs (spin-polarised): from 6 s (18 atoms, 108 k-points, light settings) to 63 s (36 atoms, 192 k-points) on 16 vCPUs (AMD EPYC), summing to 4.4 min.", "r²SCAN relaxation, 4 runs (spin-polarised): from 18 s (18 atoms, 196 k-points, 6 steps) to 43 s (36 atoms, 90 k-points, 6 steps) on 16 vCPUs (AMD EPYC), summing to 2.1 min.", "r²SCAN single point with band energies, 5 runs (18 atoms, 600 k-points, spin-polarised): from 17 s (bands at 6 k-points) to 46 s (bands at 441 k-points) on 16 vCPUs (AMD EPYC), summing to 2.2 min.", "Together these used 2.4 vCPU-hours."]}}